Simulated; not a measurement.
{"material": "amorphous Al₀.₆Si₀.₄O₁.₀₃N₀.₄₄ on InP", "family": "amorphous insulators on silicon, germanium and other cubic channels", "design": {"channel": "InP", "host": "Al", "guest": "Si", "share": 0.4, "nitrogen": 0.3}, "what": "one cell of amorphous Al₀.₆Si₀.₄O₁.₀₃N₀.₄₄", "formula": "Al30N22O52Si20", "method": "Quenched from the melt with the learned potential PET-MAD, which also gave the vibrations, and relaxed with its cell in r²SCAN (our DFT code). The gap with vibrations is from one snapshot, so its difference from the gap at rest is noisy. A gap is at Γ. It passes over one filled level for every 20 anions, and up to as many empty ones that are spread over fewer than ten atoms. The optical permittivity is from r²SCAN in VASP.", "check_against_measurements": {"summary": "This method failed its check, against internal photoemission from one group on 12 channels and photoemission from seven groups on silicon. Between channels, a change in the insulator's conduction edge over the channel's valence edge was 0.68 eV off (root mean square), where 0.5 was allowed and predicting no change gives 0.70. A change of insulator was 0.69 eV off for electrons, against 0.64, and 0.87 for holes, against 0.92. Without silica, both were about twice as far off as predicting no change. Against internal photoemission, the conduction edges of insulators other than silica lay 0.5 eV too low on silicon, on average, and 0.5 eV too high on germanium. Barriers for holes were 0.7 eV too high on average, and Al₂O₃'s and HfO₂'s on silicon 0.9 to 2.3 eV too high. Nine of the alloy channels weren't compared, SiGe among them. The channel's gap, which the barrier for electrons subtracts, is unchecked, as are the density, the permittivity and the bonds.", "properties": {}}, "caveats": ["By our own rule, a cell is partly crystallised if its cations' strongest Bragg peak is over half a perfect crystal's. Glassy ones have 0.15 to 0.4 of it, and some lie between.", "The hybrid's gaps of these glasses can miss those of real films by about 2 eV either way. Silica's is 9.9 eV against a measured 8.9 (Afanas'ev and Stesmans, 2000)."], "quench_ps": 13.8, "partly_crystallised": false, "density_g_cm3": 2.575, "optical_permittivity_zz": 2.736, "gap_ev": {"r2scan": 3.47, "hse06": 4.361, "dielectric_dependent_pbe0": 6.123, "dielectric_dependent_pbe0_with_vibrations": 5.983}, "cations": {"Al": {"anions_around": 4.3, "median_bond_angstrom": 1.846}, "Si": {"anions_around": 3.95, "median_bond_angstrom": 1.669}}, "largest_force_left_ev_angstrom": 0.043, "structure_from_learned_potential": {"lattice_angstrom": [[11.755, 0.0, 0.0], [0.0, 11.755, 0.0], [0.0, 0.0, 11.755]], "sites_fractional": [["O", 0.3762, 0.5409, 0.5621], ["O", 0.4229, 0.3413, 0.9025], ["Si", 0.688, 0.1104, 0.0161], ["N", 0.8816, 0.3416, 0.2416], ["Al", 0.4132, 0.9507, 0.3238], ["O", 0.4032, 0.807, 0.2907], ["O", 0.1739, 0.8294, 0.077], ["Al", 0.9129, 0.3677, 0.3888], ["Al", 0.8369, 0.9051, 0.3913], ["O", 0.6868, 0.8445, 0.6699], ["O", 0.4121, 0.8167, 0.6763], ["O", 0.2514, 0.247, 0.0346], ["Si", 0.896, 0.1226, 0.0872], ["Al", 0.5294, 0.5865, 0.6365], ["O", 0.5213, 0.2166, 0.739], ["Al", 0.9045, 0.8843, 0.1764], ["O", 0.1819, 0.4307, 0.9044], ["Si", 0.9235, 0.3555, 0.1062], ["O", 0.0781, 0.0937, 0.6215], ["Al", 0.0606, 0.2341, 0.5586], ["N", 0.9916, 0.2271, 0.0723], ["O", 0.0087, 0.1154, 0.849], ["O", 0.9618, 0.0153, 0.1373], ["Al", 0.6652, 0.7793, 0.8039], ["O", 0.6996, 0.2113, 0.3476], ["O", 0.1959, 0.0524, 0.0454], ["Al", 0.4887, 0.9516, 0.9559], ["O", 0.2743, 0.4134, 0.7103], ["N", 0.3005, 0.7534, 0.4852], ["N", 0.3593, 0.5847, 0.3141], ["O", 0.6527, 0.6339, 0.7279], ["Al", 0.7428, 0.2868, 0.2252], ["Al", 0.105, 0.7079, 0.7822], ["O", 0.078, 0.8603, 0.8754], ["O", 0.0614, 0.3887, 0.3833], ["O", 0.9044, 0.9032, 0.5573], ["Al", 0.8977, 0.6749, 0.8649], ["Si", 0.5022, 0.3455, 0.1854], ["O", 0.6298, 0.376, 0.1838], ["N", 0.5572, 0.0378, 0.3243], ["Al", 0.8934, 0.3288, 0.6714], ["O", 0.824, 0.0935, 0.9602], ["Si", 0.7074, 0.4272, 0.5293], ["Si", 0.1592, 0.3044, 0.3455], ["N", 0.238, 0.0244, 0.8151], ["O", 0.7001, 0.8668, 0.449], ["Si", 0.3071, 0.7219, 0.3392], ["O", 0.1768, 0.7499, 0.2963], ["Si", 0.2559, 0.9379, 0.1021], ["O", 0.9509, 0.7974, 0.0678], ["Al", 0.7726, 0.9666, 0.6366], ["O", 0.4602, 0.2447, 0.2631], ["Al", 0.6809, 0.7501, 0.5416], ["Al", 0.203, 0.0713, 0.3521], ["O", 0.1532, 0.1893, 0.2561], ["O", 0.7745, 0.9162, 0.2422], ["N", 0.5803, 0.4866, 0.5256], ["N", 0.8256, 0.2577, 0.7926], ["N", 0.1966, 0.6343, 0.6768], ["Al", 0.7359, 0.3263, 0.9032], ["Al", 0.1248, 0.1171, 0.7624], ["O", 0.8309, 0.0212, 0.756], ["N", 0.0556, 0.3304, 0.691], ["O", 0.9572, 0.8343, 0.3148], ["N", 0.1206, 0.9575, 0.4194], ["Al", 0.1341, 0.1802, 0.1057], ["Si", 0.426, 0.8001, 0.5428], ["O", 0.6943, 0.2911, 0.562], ["N", 0.624, 0.2208, 0.9525], ["N", 0.4244, 0.5832, 0.7714], ["Si", 0.0676, 0.7899, 0.998], ["Si", 0.0857, 0.8219, 0.3764], ["O", 0.8075, 0.3533, 0.0295], ["Al", 0.5864, 0.1964, 0.6073], ["Al", 0.7164, 0.0613, 0.2776], ["Al", 0.1056, 0.5256, 0.0035], ["N", 0.6409, 0.4369, 0.8381], ["O", 0.2593, 0.3807, 0.2909], ["O", 0.8269, 0.0539, 0.3917], ["O", 0.7947, 0.449, 0.429], ["Si", 0.1673, 0.3563, 0.7776], ["O", 0.8434, 0.54, 0.8442], ["O", 0.1741, 0.2169, 0.4549], ["Al", 0.4068, 0.7456, 0.8035], ["Si", 0.1988, 0.8943, 0.8006], ["O", 0.2716, 0.7838, 0.8507], ["Al", 0.064, 0.9528, 0.566], ["Si", 0.3048, 0.5428, 0.6783], ["O", 0.4289, 0.1077, 0.9195], ["N", 0.1496, 0.8553, 0.6675], ["O", 0.8087, 0.6831, 0.5334], ["Si", 0.4767, 0.1554, 0.37], ["O", 0.5254, 0.8212, 0.8706], ["N", 0.7555, 0.1407, 0.1438], ["N", 0.0584, 0.6568, 0.9304], ["O", 0.0002, 0.463, 0.0761], ["N", 0.9105, 0.2605, 0.5193], ["O", 0.2719, 0.9748, 0.2342], ["O", 0.2143, 0.2306, 0.8171], ["N", 0.0636, 0.7414, 0.4965], ["Al", 0.7776, 0.1762, 0.4779], ["Al", 0.9318, 0.7407, 0.5821], ["Al", 0.6008, 0.9791, 0.4675], ["N", 0.6777, 0.0718, 0.5672], ["Si", 0.1854, 0.7415, 0.5765], ["N", 0.5305, 0.7008, 0.521], ["O", 0.6185, 0.9944, 0.008], ["O", 0.7816, 0.7616, 0.886], ["O", 0.9624, 0.7076, 0.7271], ["N", 0.4081, 0.4257, 0.1228], ["O", 0.3778, 0.9188, 0.0438], ["O", 0.353, 0.0871, 0.3774], ["Al", 0.4655, 0.5648, 0.4424], ["Al", 0.494, 0.4604, 0.8425], ["O", 0.7867, 0.4585, 0.6515], ["O", 0.2256, 0.5121, 0.1021], ["Al", 0.3017, 0.3836, 0.008], ["Si", 0.7329, 0.5206, 0.7686], ["Al", 0.2741, 0.1274, 0.9259], ["Si", 0.3091, 0.4877, 0.2165], ["Si", 0.5048, 0.218, 0.8734], ["Si", 0.8759, 0.1282, 0.826], ["O", 0.4622, 0.9203, 0.4833], ["O", 0.492, 0.2077, 0.4928]]}, "structure_after_r2scan": {"lattice_angstrom": [[11.638, 0.182, -0.07], [0.182, 11.87, -0.223], [-0.07, -0.223, 11.73]], "sites_fractional": [["O", 0.371, 0.5389, 0.5554], ["O", 0.4213, 0.3457, 0.9026], ["Si", 0.6899, 0.1149, 0.0146], ["N", 0.8829, 0.3429, 0.2449], ["Al", 0.4133, 0.9465, 0.323], ["O", 0.405, 0.8028, 0.2901], ["O", 0.1792, 0.8331, 0.0721], ["Al", 0.9119, 0.3629, 0.3953], ["Al", 0.8348, 0.9024, 0.3878], ["O", 0.6875, 0.8453, 0.6672], ["O", 0.413, 0.8173, 0.6759], ["O", 0.2482, 0.2484, 0.0325], ["Si", 0.8979, 0.1244, 0.0899], ["Al", 0.5312, 0.5891, 0.637], ["O", 0.5174, 0.2191, 0.7396], ["Al", 0.9042, 0.8883, 0.1735], ["O", 0.1803, 0.4295, 0.9046], ["Si", 0.9209, 0.3566, 0.1084], ["O", 0.08, 0.0944, 0.6192], ["Al", 0.062, 0.233, 0.559], ["N", 0.9906, 0.2269, 0.0732], ["O", 0.0145, 0.119, 0.8484], ["O", 0.9625, 0.0163, 0.1393], ["Al", 0.6667, 0.7831, 0.8007], ["O", 0.7018, 0.2096, 0.351], ["O", 0.1991, 0.0551, 0.046], ["Al", 0.4917, 0.956, 0.9533], ["O", 0.2753, 0.4166, 0.7098], ["N", 0.3012, 0.7552, 0.4831], ["N", 0.3606, 0.5827, 0.3134], ["O", 0.6534, 0.6359, 0.7314], ["Al", 0.7439, 0.2866, 0.2338], ["Al", 0.1093, 0.7071, 0.7823], ["O", 0.075, 0.8596, 0.8738], ["O", 0.06, 0.3864, 0.3973], ["O", 0.9032, 0.9019, 0.5553], ["Al", 0.9001, 0.6798, 0.8606], ["Si", 0.4991, 0.3377, 0.1912], ["O", 0.6254, 0.3725, 0.1988], ["N", 0.5567, 0.0349, 0.325], ["Al", 0.8932, 0.3266, 0.6759], ["O", 0.827, 0.0976, 0.9597], ["Si", 0.7045, 0.4207, 0.5351], ["Si", 0.1601, 0.3037, 0.3513], ["N", 0.2381, 0.0222, 0.8167], ["O", 0.7, 0.8615, 0.4439], ["Si", 0.3093, 0.721, 0.3366], ["O", 0.1781, 0.7492, 0.2899], ["Si", 0.2593, 0.9406, 0.099], ["O", 0.9537, 0.8001, 0.065], ["Al", 0.7732, 0.9653, 0.6374], ["O", 0.4573, 0.2374, 0.2638], ["Al", 0.6827, 0.7486, 0.5366], ["Al", 0.2004, 0.0702, 0.3538], ["O", 0.155, 0.1905, 0.2577], ["O", 0.7718, 0.9189, 0.2373], ["N", 0.577, 0.4828, 0.5293], ["N", 0.8261, 0.2583, 0.7948], ["N", 0.1953, 0.6358, 0.6698], ["Al", 0.7328, 0.3276, 0.9053], ["Al", 0.1294, 0.1193, 0.7596], ["O", 0.836, 0.023, 0.7549], ["N", 0.0564, 0.3302, 0.6921], ["O", 0.956, 0.8342, 0.3097], ["N", 0.119, 0.9571, 0.4163], ["Al", 0.1359, 0.1836, 0.1067], ["Si", 0.4274, 0.8004, 0.5415], ["O", 0.6924, 0.2875, 0.5676], ["N", 0.6228, 0.2243, 0.9531], ["N", 0.4241, 0.5845, 0.767], ["Si", 0.0706, 0.7914, 0.9954], ["Si", 0.0861, 0.8219, 0.3722], ["O", 0.8025, 0.356, 0.0333], ["Al", 0.5836, 0.1967, 0.6079], ["Al", 0.716, 0.0627, 0.2775], ["Al", 0.0993, 0.5254, 0.0048], ["N", 0.6407, 0.4417, 0.8411], ["O", 0.2535, 0.3833, 0.2965], ["O", 0.8263, 0.0497, 0.3941], ["O", 0.7893, 0.441, 0.4344], ["Si", 0.1715, 0.356, 0.7757], ["O", 0.8454, 0.5463, 0.8476], ["O", 0.1769, 0.2145, 0.4567], ["Al", 0.4074, 0.7478, 0.8011], ["Si", 0.1939, 0.8956, 0.799], ["O", 0.2682, 0.7832, 0.8455], ["Al", 0.0628, 0.9539, 0.5634], ["Si", 0.3043, 0.5424, 0.6729], ["O", 0.43, 0.1106, 0.9185], ["N", 0.1469, 0.8576, 0.6642], ["O", 0.8124, 0.6802, 0.532], ["Si", 0.4725, 0.1521, 0.371], ["O", 0.527, 0.8248, 0.8677], ["N", 0.7553, 0.1429, 0.1456], ["N", 0.0627, 0.6573, 0.9285], ["O", 0.9971, 0.4606, 0.076], ["N", 0.9099, 0.2569, 0.5214], ["O", 0.273, 0.9732, 0.2336], ["O", 0.223, 0.2306, 0.8106], ["N", 0.0644, 0.7424, 0.489], ["Al", 0.7779, 0.1727, 0.482], ["Al", 0.9351, 0.7408, 0.5792], ["Al", 0.601, 0.9765, 0.4663], ["N", 0.6765, 0.0702, 0.5682], ["Si", 0.1855, 0.7422, 0.5731], ["N", 0.5324, 0.6973, 0.5198], ["O", 0.6231, 0.9998, 0.0023], ["O", 0.785, 0.7711, 0.8836], ["O", 0.9651, 0.7079, 0.7246], ["N", 0.4031, 0.4163, 0.1288], ["O", 0.3834, 0.9227, 0.0417], ["O", 0.3516, 0.084, 0.3808], ["Al", 0.4644, 0.561, 0.4421], ["Al", 0.4906, 0.4594, 0.8373], ["O", 0.786, 0.4547, 0.6571], ["O", 0.2205, 0.5105, 0.1051], ["Al", 0.2983, 0.383, 0.0097], ["Si", 0.7326, 0.5222, 0.7745], ["Al", 0.2742, 0.1281, 0.9262], ["Si", 0.3046, 0.4841, 0.22], ["Si", 0.5019, 0.2199, 0.8742], ["Si", 0.8796, 0.1304, 0.8271], ["O", 0.4638, 0.9175, 0.4835], ["O", 0.4886, 0.2109, 0.4929]]}, "run_times": ["r²SCAN and HSE06 on the channel's crystal in our DFT code (8 atoms): 28 s on 16 vCPUs (AMD EPYC).", "melt, quench and vibrations of the glass with PET-MAD, 6 runs (124 atoms): 3,126 to 3,215 s each on 4 vCPUs (AMD EPYC).", "r²SCAN relaxation of the glass in our DFT code, 6 runs (124 atoms): 217 to 723 s each on 16 vCPUs (AMD EPYC).", "levels of the glass in our DFT code, once with HSE06 and twice with dielectric-dependent PBE0, 6 runs (124 atoms): 172 to 326 s each on 16 vCPUs (AMD EPYC, Intel Xeon).", "melt and quench of the insulator on the channel with PET-MAD, 10 runs (272 atoms): 812 to 1,761 s each on 16 vCPUs (AMD EPYC, Intel Xeon).", "r²SCAN relaxation of the stack in our DFT code, 10 runs (272 atoms): 129 to 688 s each on 16 vCPUs (AMD EPYC, Intel Xeon)."]}